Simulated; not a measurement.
{"formula": "SiP2S6", "space_group": "R3", "property": "second-order optical susceptibility", "method": {"name": "r²SCAN perturbation theory to third order, for the electrons at low frequency with the ions held, on the structure from r²SCAN+rVV10", "program": "The DFT code, with our own scripts for the figures over directions", "known_error": "In our tests on 17 crystals with gaps over 1.5 eV in r²SCAN, a main entry was typically 15% from the one measured with infrared light and at worst 3 times it, in NaNO₂, and small entries were far rougher."}, "notes": ["The response has local fields but no excitons, and keeps r²SCAN's own gap, which is about 2.0 eV on its k-mesh, though a mesh can miss the band edges.", "d is half of χ⁽²⁾, in Voigt's notation with x along a and z along c. Symmetry, and Kleinman's at low frequency, gives the entries that aren't listed, and all change sign in the inverted crystal.", "A powder's d is Kurtz and Perry's root mean square over orientations, which ignores phase matching. The largest d is a size, without its sign.", "A direction in square brackets is a lattice vector's.", "The remaining notes are on the crystal's structure and ground state.", "The gap in r²SCAN+rVV10 is typically 20 to 30% too narrow, by our tests."], "values": {"powder_d_pm_per_V": 11.2, "largest_d_with_pump_and_harmonic_polarised_alike_pm_per_V": 15.9, "light_polarised_for_that_d": "along [1 −1 0]", "d_pm_per_V": {"d22": -15.9, "d33": -5.84, "d31": 0.44, "d11": 0.35}, "refractive_indices_for_light_polarised": {"across c": 2.742, "along c": 2.107}, "miller_ratio_pm_per_V": 0.068}, "structure": {"cell": {"a": 5.808, "c": 18.972}, "sites": [["Si", "3a", 0, 0, 0], ["P", "3a", 0, 0, 0.276], ["P", "3a", 0, 0, 0.3897], ["S", "9b", 0.0093, 0.3102, 0.0811], ["S", "9b", 0.0088, 0.6999, 0.9186]], "relaxed_in": "r²SCAN+rVV10", "starting_structure": "a calculated one from the Alexandria database"}, "ground_state": {"method": "r²SCAN+rVV10", "program": "dft", "energy_above_hull_meV_per_atom": 41, "magnetic_order": "none"}, "notes_on_the_results": {"notes": ["Miller's ratio is the powder's d over the cube of the mean linear susceptibility. The run bounds its own numerical error at 0.05 pm/V in an entry of d."]}, "run_times": {"this_property": ["r²SCAN DFPT Raman tensors and χ⁽²⁾ with their ground state (9 atoms, 4×4×4 k-mesh, further k-points of its own for the field's response): 78 s on 16 vCPUs (Intel Xeon)."]}}